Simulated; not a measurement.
{"formula": "CsRb2Ge2Cl7", "space_group": "C2/m", "property": "orbital make-up of the electronic states", "method": {"name": "r²SCAN+rVV10, with Löwdin's projections of the states", "program": "our DFT code", "known_error": "In our tests on 61 crystals, our DFT code and VASP agreed within 0.05 eV on a centre and 1 point on a share nine times in ten, but another choice of orbitals often changes a share by 10 to 60% of itself, and typically moves a centre by 0.1 eV, or by 0.3 for an early metal's d and 0.7 for a metal's p."}, "notes": ["Our DFT code projects the states on free atoms' orbitals, made orthogonal by Löwdin's method, and our own script averages over energy, so counts and shares are approximate.", "A shell's centre is the mean energy of the middle 80% of its filled states, over all its element's atoms, and its marks are the means around their 10% and 90% points. Its count includes its share of the bonds, so a formally empty shell has one too.", "Energies are from the valence-band top, and states are counted down to −17 eV. A shell may have gaps between its marks, so its centre is a mean and needn't be a level. Weight in a distant band can pull a mark far out, and the centre too.", "The shares of the highest filled and the lowest empty state are means over any states that are degenerate with them. Those within 0.3 eV can differ, since a flatter band nearby can outweigh that state.", "The rest of the states lies in shells that aren't named, such as most elements' outer s, or in no orbital, as between the atoms. Most metals' empty p shells aren't projected on, so their neighbours' counts and shares take in part of that weight.", "The empty d shell of Cs isn't projected on, so the other atoms' shares take in part of that weight.", "These states are calculated without spin–orbit coupling, which would split Cs 5p and Rb 4p.", "The remaining notes are on the crystal's structure and ground state.", "The gap of a halide in r²SCAN+rVV10 is typically 25 to 35% too narrow, by our tests."], "structure": {"cell": {"a": 7.433, "b": 7.479, "c": 13.869, "beta": 105.89}, "sites": [["Cs", "2a", 0, 0, 0], ["Rb", "4i", 0.1854, 0, 0.3624], ["Ge", "4i", 0.4035, 0, 0.7964], ["Cl", "2b", 0, 0.5, 0], ["Cl", "4i", 0.3044, 0, 0.6032], ["Cl", "8j", 0.1283, 0.267, 0.8005]], "relaxed_in": "r²SCAN+rVV10", "starting_structure": "a calculated one from the Alexandria database"}, "values": {"filled_shells": {"Cs 5p": {"electrons_per_atom": 6.0, "centre_eV": -8.3, "lower_mark_eV": -8.4, "upper_mark_eV": -8.2}, "Rb 4p": {"electrons_per_atom": 6.0, "centre_eV": -11.05, "lower_mark_eV": -11.1, "upper_mark_eV": -11.0}, "Ge 4s": {"electrons_per_atom": 1.9, "centre_eV": -6.62, "lower_mark_eV": -11.5, "upper_mark_eV": -1.2}, "Ge 4p": {"electrons_per_atom": 1.6, "centre_eV": null, "lower_mark_eV": null, "upper_mark_eV": -2.3}, "Cl 3p": {"electrons_per_atom": 5.5, "centre_eV": -3.51, "lower_mark_eV": -5.5, "upper_mark_eV": -2.5}}, "shares_within_0.3_eV_of_the_valence_band_top_percent": {"Cl 3p": 50, "Ge 4s": 34, "Ge 4p": 13, "the rest": 3}, "shares_within_0.3_eV_of_the_conduction_band_bottom_percent": {"Ge 4p": 75, "Cl 3p": 8, "Ge 4s": 1, "the rest": 16}, "shares_of_the_highest_filled_state_percent": {"Cl 3p": 52, "Ge 4s": 36, "Ge 4p": 10, "the rest": 2}, "shares_of_the_lowest_empty_state_percent": {"Ge 4p": 78, "Cl 3p": 5, "the rest": 16}}, "ground_state": {"method": "r²SCAN+rVV10", "program": "our DFT code", "energy_above_hull_meV_per_atom": 22, "magnetic_order": "none"}, "notes_on_the_results": {"notes": ["Part of Ge 4p lies far down, among the s bands, which pull its lower mark down to −16.0 eV, and can pull its centre too, which comes out at −6.39 eV, so neither is given as a value.", "The highest energy at which Cs 5p holds most of the states is −8.18 eV, with no empty range between that and the next filled states. The highest energy at which Rb 4p holds most of the states is −10.98 eV, and the next band begins 1.45 eV above that."]}, "run_times": {"this_property": ["Our DFT code, r²SCAN+rVV10 single point with density of states (12 atoms, 75 k-points, 605-point k-mesh for the density of states): 40 s on 16 vCPUs (Intel Xeon)."]}}